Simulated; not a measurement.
{"formula": "GeSeBr2", "space_group": "Pnna", "property": "effective masses", "method": {"name": "r²SCAN+rVV10 without spin–orbit coupling or phonons, as the bare bands' conductivity masses, averaged over each edge's carriers at 300 K", "program": "The DFT code and BoltzTraP2 26.3.1", "known_error": "In our tests against HSE06 with spin–orbit coupling, r²SCAN's mean masses were 8% off for the electrons of 12 semiconductors and 13% off for the holes of nine, which were mostly too light."}, "notes": ["A carrier's mass is the harmonic mean over directions.", "The distance to the next band is the least at one k-point, among the states within 0.1 eV of the edge.", "Spin–orbit coupling splits a degenerate valence top, and can make the holes' density-of-states mass lighter.", "Coordinates of k are in the reciprocal axes of the conventional cell.", "The remaining notes are on the crystal's structure and ground state.", "The gap of a halide in r²SCAN+rVV10 is typically 25 to 35% too narrow, by our tests."], "values": {"electron_mass_mₑ": 0.53, "electron_masses_by_direction_mₑ": {"along b": 0.47, "along a": 0.54, "along c": 0.6}, "electron_density_of_states_mass_mₑ": 0.64, "effective_density_of_conduction_states_at_300_K_per_cm3": 1.3e+19, "conduction_bottom_at": "Γ", "distance_to_the_next_conduction_band_eV": 0.0, "hole_mass_mₑ": 2.8, "hole_masses_by_direction_mₑ": {"along b": 1.3, "along c": 3.5, "along a": 25}, "hole_density_of_states_mass_mₑ": 5.0, "effective_density_of_valence_states_at_300_K_per_cm3": 2.8e+20, "valence_top_at": "zone-boundary point k = (0.5, 0.5, 0.5)", "distance_to_the_next_valence_band_eV": 0.0}, "structure": {"cell": {"a": 5.826, "b": 5.433, "c": 15.861}, "sites": [["Ge", "4c", 0.25, 0, 0.1736], ["Se", "4d", -0.0069, 0.25, 0.25], ["Br", "8e", 0.0101, 0.7281, 0.4111]], "relaxed_in": "r²SCAN+rVV10", "starting_structure": "a calculated one from the Alexandria database"}, "ground_state": {"method": "r²SCAN+rVV10", "program": "dft", "energy_above_hull_meV_per_atom": 12, "magnetic_order": "none"}, "notes_on_the_results": {"notes": ["Two bands meet at the valence top, to within 5 meV."]}, "run_times": {"this_property": ["r²SCAN+rVV10 single point with band energies, 6 runs (16 atoms, 18 k-points): from 10 s (bands at 33 k-points) to 57 s (bands at 320 k-points) on 16 vCPUs, summing to 2.7 min.", "r²SCAN+rVV10 single point with band energies (16 atoms, 18 k-points, bands at 1 k-point): 20 s on 4 vCPUs (Intel Xeon).", "BoltzTraP2, band interpolation and Boltzmann transport (16 atoms, 8 bands, 529 irreducible k-points): 12 s on 4 vCPUs (AMD EPYC).", "Together these used 46 vCPU-minutes."]}}